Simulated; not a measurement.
{"formula": "YGa5", "space_group": "Cmmm", "property": "relaxed structure and formation energy", "method": {"name": "r²SCAN", "program": "dft", "known_error": "On alloys and other crystals with few anions or none in our tests, it missed measured formation enthalpies by 0.05 eV per atom and volumes by 1.5% on average. Its competing phases and elements may have used any of our builds. Put on one zero, their energies agreed within 0.13 meV per atom in nine of ten, but about one magnetic run in fifty ended in another state."}, "notes": ["The hull is built from a list of measured and predicted phases of these elements, in the same method. Most of those were relaxed by a learned potential and then loosely by DFT, which in a few left the potential's cell as it was.", "In our tests the cohesive energies of 22 transition metals missed by 0.4 eV per atom on average, and a compound carries its elements' errors in proportion.", "The states at the Fermi level are averaged over about 0.1 eV.", "A label such as Ga1 counts that element's sites, in the structure's order.", "The formation energy is relative to hcp Y (ferromagnetic in r²SCAN, unlike the real metal; the moments lower that metal by about 40 meV per Y atom) and α-Ga.", "Our list of phases has no other structure of this formula, so none was compared."], "values": {"formation_energy_eV_per_atom": -0.271, "energy_above_hull_meV_per_atom": 128, "cohesive_energy_eV_per_atom": 3.32, "band_gap_eV": 0.0, "states_at_fermi_level_per_eV_per_atom": 0.38, "unenhanced_sommerfeld_coefficient_mJ_per_K2_per_mol_of_atoms": 0.9, "density_g_per_cm3": 6.46, "volume_Å3_per_atom": 18.75, "magnetic_order": "none", "dimensions_of_bonding": 3, "is_polar": false, "nearest_neighbours_Å": {"Ga–Ga": 2.65, "Y–Ga": 3.04}, "neighbours": {"Y": "12 Ga (4 at 3.04 and 8 at 3.06 Å) [cuboctahedron]", "Ga1": "8 Ga (4 at 2.96 and 4 at 3.14 Å) and 4 Y at 3.06 Å [cuboctahedron]", "Ga2": "10 Ga at 2.65 to 3.14 Å and 2 Y at 3.04 Å [cuboctahedron]", "Ga3": "10 Ga at 2.79 to 3.06 Å and 2 Y at 3.06 Å [cuboctahedron]"}, "lowest_mixture_of_other_formulas": [{"formula": "YGa6", "space_group": "P4/nbm", "share_of_atoms": 0.817, "formation_energy_eV_per_atom": -0.345, "structure_is_from": "the Materials Project"}, {"formula": "Y3Ga8", "space_group": "C2/m", "share_of_atoms": 0.183, "formation_energy_eV_per_atom": -0.64, "structure_is_by_analogy": true}], "energy_above_that_mixture_meV_per_atom": 128}, "structure": {"cell": {"a": 4.191, "b": 12.054, "c": 4.455}, "sites": [["Y", "2a", 0, 0, 0], ["Ga", "2c", 0.5, 0, 0.5], ["Ga", "4i", 0, 0.317, 0], ["Ga", "4j", 0, 0.1739, 0.5]], "relaxed_in": "r²SCAN", "before_relaxation": {"source": "a calculated one from the Alexandria database", "space_group": "Cmmm", "cell": {"a": 4.262, "b": 12.292, "c": 4.42}, "sites": [["Y", "2a", 0, 0, 0], ["Ga", "2c", 0.5, 0, 0.5], ["Ga", "4i", 0, 0.3204, 0], ["Ga", "4j", 0, 0.1735, 0.5]]}}, "notes_on_the_results": {"notes": ["DFT reaches this structure both by itself and after a learned potential has taken the relaxation's first steps. No distortion of lower symmetry was looked for, except any that an order of spins or orbitals brings, so the crystal may be unstable against one.", "No moments survive from a start with parallel spins."]}, "run_times": {"relaxation_and_ground_state": ["The learned potential PET-MAD, first guess at the structure, which DFT may not use (6 atoms): 15 s on 4 vCPUs (AMD EPYC).", "r²SCAN single point, 8 runs (6 atoms): from 7 s (72 k-points, spin-polarised) to 19 s (864 k-points) on 4 vCPUs (Intel Xeon), summing to 90 s.", "r²SCAN relaxation, 2 runs (6 atoms, 6 steps): 8 s (144 k-points) and 12 s (320 k-points) on 4 vCPUs (Intel Xeon).", "r²SCAN relaxation, 3 runs (6 atoms): from 6 s (420 k-points, 5 steps) to 8 s (756 k-points, 5 steps) on 16 vCPUs (AMD EPYC), summing to 21 s.", "r²SCAN single point with band energies (6 atoms, 400 k-points, bands at 318 k-points): 5 s on 16 vCPUs (AMD EPYC).", "Together these used 15 vCPU-minutes."]}}